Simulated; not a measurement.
{"material": "amorphous Sb₄₈Ge₁₇Te₃₅", "nominal_atomic_percent": {"Ge": 17.0, "Sb": 48.0, "Te": 35.0}, "how_its_cells_were_made": "A learned potential (a NEP) cooled 6 melts of about 100 atoms (starting temperature 1200 K) at 0.7 to 2.1 K/ps, under 0.3 GPa, and another, PET-MAD, annealed them. VASP, in r²SCAN+rVV10 without spin, then relaxed each glass's atoms and volume at 0 K. The melts were cooled under a load, which was chosen to bring six trial glasses near their measured densities. So fast a quench leaves more disorder than a real glass has, and the composition may really crystallise or unmix.", "cell": "Number 5 of 6. One cell's values scatter about the glass's.", "atoms_in_the_cell": {"Ge": 17, "Sb": 48, "Te": 35}, "structure": {"method": "A learned potential's quench, last relaxed in r²SCAN+rVV10 by our DFT code.", "cubic_cell_side_angstrom": 14.746, "positions_angstrom": {"Ge": [[8.14, 13.6, 4.49], [12.98, 4.56, 8.12], [9.79, 9.05, 0.25], [11.68, 1.23, 5.19], [7.33, 4.58, 0.52], [5.42, 2.52, 10.13], [4.92, 6.46, 10.16], [11.64, 8.11, 9.1], [4.02, 1.28, 6.18], [3.39, 13.21, 0.83], [2.89, 6.18, 13.2], [0.52, 6.75, 13.62], [1.84, 5.45, 2.17], [8.69, 7.09, 12.05], [4.08, 3.69, 6.94], [12.84, 13.83, 12.97], [14.25, 6.77, 11.38]], "Sb": [[5.96, 10.3, 2.79], [2.7, 3.26, 3.5], [1.28, 2.78, 12.75], [13.93, 8.4, 7.64], [10.73, 7.32, 5.72], [6.99, 11.57, 12.4], [4.45, 12.19, 6.27], [5.71, 10.31, 10.07], [10.03, 10.14, 8.24], [11.22, 11.31, 14.47], [6.21, 1.2, 4.64], [14.41, 4.95, 0.66], [1.1, 8.4, 9.84], [7.45, 1.85, 11.78], [14.28, 10.93, 5.92], [2.24, 9.27, 1.73], [8.42, 10.82, 4.23], [7.99, 1.86, 6.88], [10.48, 2.28, 13.74], [0.53, 2.54, 5.63], [0.52, 13.14, 7.65], [13.97, 13.1, 2.01], [1.06, 7.49, 3.75], [6.88, 11.75, 7.82], [14.56, 5.85, 6.29], [10.23, 13.91, 11.42], [13.35, 7.13, 2.29], [5.57, 3.56, 3.07], [1.84, 0.12, 11.71], [13.59, 4.21, 10.76], [8.81, 2.1, 2.82], [12.41, 5.36, 4.41], [2.03, 4.3, 8.62], [3.38, 4.11, 11.21], [7.73, 9.28, 6.6], [9.89, 8.68, 2.94], [12.23, 8.57, 11.76], [9.86, 3.41, 5.28], [10.83, 4.39, 11.71], [12.11, 13.31, 9.23], [3.6, 2.42, 14.49], [10.2, 14.27, 2.75], [4.65, 0.38, 8.64], [0.06, 9.2, 14.6], [1.61, 14.58, 5.3], [8.22, 5.89, 5.48], [2.54, 11.22, 8.26], [1.69, 10.7, 12.66]], "Te": [[13.58, 2.42, 3.41], [4.37, 9.65, 5.08], [9.71, 11.1, 11.74], [13.56, 0.49, 10.8], [10.11, 4.11, 1.16], [6.69, 1.91, 0.64], [3.65, 12.42, 10.52], [4.37, 5.53, 5.11], [7.3, 7.75, 9.68], [12.96, 1.28, 14.61], [9.73, 2.34, 10.04], [7.55, 14.03, 10.4], [1.95, 1.2, 8.95], [1.85, 1.23, 1.63], [3.97, 8.22, 12.02], [11.48, 11.23, 6.07], [7.07, 4.94, 12.58], [9.64, 14.26, 6.71], [13.45, 13.71, 4.78], [9.11, 13.11, 0.38], [7.7, 6.9, 2.9], [12.94, 1.92, 7.53], [4.49, 0.12, 13.14], [3.99, 6.25, 0.82], [3.07, 7.11, 8.2], [12.44, 10.76, 2.33], [7.38, 8.8, 13.91], [13.52, 11.13, 10.43], [10.54, 5.76, 8.23], [6.22, 4.31, 8.39], [4.06, 10.93, 14.26], [1.69, 11.86, 2.91], [5.51, 13.06, 2.57], [0.61, 13.11, 13.91], [11.14, 6.94, 14.17]]}}, "density": {"method": "The volume that VASP's r²SCAN+rVV10 gave after the learned potential's quench.", "known_error": "It was about 4% under the measured density in 32 chalcogenide glasses and films.", "g_per_cm3": 5.98}, "thermal_conductivity": {"method": "Calculated by the harmonic theory of Allen and Feldman, in r²SCAN+rVV10 without spin, by our plane-wave PAW DFT code. That relaxed the cell's atoms again at its volume, to 0.003 eV/Å, and found its force constants by perturbation theory, at 300 eV and Γ. They were interpolated to 4×4×4 wavevectors. The long-ranged forces of the Born charges are left out in this cell, where the filled and empty levels at that k-point, which may be a defect's, lie within 0.5 eV, and the levels there are smeared by 0.05 eV. A mode's diffusivity sums its couplings to the others by the heat flux, and we gave that sum's delta function a Gaussian's standard deviation of 0.3 meV, which is four spacings of the lower half of the modes. The modes have Bose–Einstein statistics, and the structure is frozen at every temperature. Anharmonicity, the long free paths of sound waves, any electrons' heat and a film's interfaces are left out.", "known_error": "It usually reads low, and it failed its check on changes. For about 35 chalcogenide glasses and films at room temperature, it gave a median of about 0.75 of the measured value, and 0.6 to 1.15 for eight in ten. Most bulk selenides read about 0.7, as did Ge₂Sb₂Te₅, the best-measured film, while one laboratory's films and two Te-rich glasses mostly read high. It followed the changes among bulk Ge–Ga–Se glasses, but among like tellurides it did worse than assuming none. Other temperatures are unchecked, and many such glasses soften or crystallise below 600 K.", "at_300_k_w_per_m_k": 0.168, "along_x_y_and_z_at_300_k_w_per_m_k": [0.15, 0.18, 0.173], "by_temperature_w_per_m_k": {"100 K": 0.157, "150 K": 0.163, "200 K": 0.166, "250 K": 0.167, "300 K": 0.168, "400 K": 0.168, "500 K": 0.168, "600 K": 0.169}}, "notes_on_the_results": {"remarks": ["1 of the 6 melts showed Bragg peaks at first, and ended amorphous only when cooled again, faster."]}, "run_times": ["r²SCAN+rVV10 relaxation, perturbation theory and Allen–Feldman sums in our DFT code (100 atoms): 2,696 s on 16 vCPUs (AMD EPYC)."]}